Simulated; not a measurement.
{"formula": "Y2Ag2Sn3", "space_group": "Cmcm", "property": "plasma frequency and Fermi velocity", "method": {"name": "r²SCAN", "program": "The DFT code and BoltzTraP2 26.3.1", "known_error": "In our tests on 28 metals, its plasma frequencies missed the measured ones by 13% in the median and were mostly too high, most of all in the magnets Fe and FeSn, at 1.7 and 2.6 times the measured."}, "notes": ["BoltzTraP2 interpolated the bands from 5510 irreducible k-points. The sums over the Fermi surface are at 300 K, without spin–orbit coupling. The plasma frequency is Drude's, unscreened. All electrons are taken to have one mean free path λ, which isn't calculated. Correlations that make electrons heavier are left out.", "The remaining notes are on the crystal's structure and ground state.", "r²SCAN puts grey tin, the reference for Sn, about 0.1 eV per atom too far below white tin, the metal (against the real difference in Mehl et al., arXiv:2010.07168). So a metal's formation energy can be about 0.1 eV too high for each Sn atom, as our fit to measured intermetallics also finds, with a wide scatter. That changes its energy above the hull only where elemental Sn is a competing phase."], "structure": {"cell": {"a": 4.635, "b": 19.84, "c": 7.359}, "sites": [["Y", "4c", 0, 0.0423, 0.25], ["Y", "4c", 0, 0.8445, 0.25], ["Ag", "8f", 0, 0.2971, 0.5438], ["Sn", "4c", 0, 0.208, 0.25], ["Sn", "8f", 0, 0.4312, 0.0525]], "relaxed_in": "r²SCAN", "starting_structure": "a guess, made by putting other elements into a known structure and scaling its cell"}, "values": {"plasma_frequency_eV": 2.69, "rms_fermi_velocity_1e5_m_per_s": 5.06, "resistivity_times_mean_free_path_1e-16_ohm_m2": 37.2, "lowest_plasma_frequency_eV": 1.69, "highest_plasma_frequency_eV": 3.09, "resistivity_times_mean_free_path_along_best_axis_1e-16_ohm_m2": 29.3, "resistivity_times_mean_free_path_along_worst_axis_1e-16_ohm_m2": 79.7}, "ground_state": {"method": "r²SCAN", "program": "dft", "energy_above_hull_meV_per_atom": 65, "magnetic_order": "none"}, "notes_on_the_results": {"notes": ["The plasma frequency is 3.09 eV along a, 3.05 along c and 1.69 along b, with a root mean square of 2.69. On their own k-mesh, these sums have 0.26 states per eV and atom at the Fermi level.", "The resistivity times λ is 29.3 × 10⁻¹⁶ Ω m² along c, 29.5 along a and 79.7 along b, with a harmonic mean of 37.2."]}, "run_times": {"this_property": ["r²SCAN single point with band energies, 15 runs (14 atoms, 162 k-points): from 11 s (bands at 51 k-points) to 1.8 min (bands at 1,377 k-points) on 16 vCPUs, summing to 10 min.", "BoltzTraP2, band interpolation and Boltzmann transport, 5 runs (14 atoms, 5 bands): from 3 s (51 irreducible k-points) to 23 s (1,960 irreducible k-points) on 4 vCPUs (AMD EPYC), summing to 40 s.", "BoltzTraP2, band interpolation and Boltzmann transport (14 atoms, 5 bands, 5,510 irreducible k-points): 2.1 min on 32 vCPUs (Intel Xeon).", "Together these used 3.9 vCPU-hours."]}}